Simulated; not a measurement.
{"formula": "Na2LiBN2", "space_group": "C2/m", "property": "refractive index and optical absorption", "method": {"name": "r²SCAN by independent particles, moved to HSE06's gap, without excitons, local fields, phonons or spin–orbit coupling", "program": "dft", "known_error": "In our tests on 54 crystals with direct gaps over 1.2 eV, it missed the refractive index measured below the gap by 3% on average, while Abbe numbers were about a quarter too high, and absorption near the edge was often only half the measured."}, "notes": ["Local fields, which are strong in a molecule or a molecular ion, would lower the index most along its bonds, and can halve the birefringence.", "The onsets share the error of HSE06's gap. In our tests on 150 semiconductors to which it gave 1 to 4 eV, HSE06 missed the measured gap by 0.3 eV on average, and was up to about 1 eV too narrow in ionic ones.", "The remaining notes are on the crystal's structure and ground state.", "The gap in r²SCAN is typically 20 to 30% too narrow, by our tests."], "structure": {"cell": {"a": 9.856, "b": 3.841, "c": 8.651, "beta": 120.2}, "sites": [["Na", "4i", 0.1052, 0, 0.3896], ["Na", "4i", 0.2825, 0, 0.7999], ["Li", "4i", 0.3423, 0, 0.1299], ["B", "2a", 0, 0, 0], ["B", "2d", 0, 0.5, 0.5], ["N", "4i", 0.0953, 0, 0.9304], ["N", "4i", 0.3453, 0, 0.3841]], "relaxed_in": "r²SCAN", "starting_structure": "a calculated one, made by putting other elements into a structure from the Materials Project or the Crystallography Open Database and relaxing it with the learned potential PET-OMat"}, "values": {"refractive_index_at_long_wavelengths": 1.8, "electronic_permittivity": 3.25, "refractive_index_at_589_nm": 1.85, "refractive_index_at_589_nm_by_polarisation": {"along b": 1.74, "nearly perpendicular to the ab plane": 1.81, "at 8° from a": 1.97}, "birefringence_at_long_wavelengths": 0.213, "birefringence_at_589_nm": 0.231, "abbe_number": 27, "onset_of_direct_absorption_at_1_per_μm_eV": 4.27, "onset_above_band_gap_eV": 1.17, "onset_of_direct_absorption_at_10_per_μm_eV": 5.4, "direct_absorption_at_589_nm_per_μm": 0, "efficiency_of_an_ideal_solar_cell_0.5_μm_thick_by_direct_absorption_percent": 0.2}, "ground_state": {"method": "r²SCAN", "program": "dft", "energy_above_hull_meV_per_atom": 31, "magnetic_order": "none"}, "notes_on_the_results": {"notes": ["Every transition is moved up by 0.68 eV, which makes the least direct gap 3.30 eV, as in HSE06. The band gap in HSE06 is 3.10 eV, and without phonons nothing is absorbed between the two.", "The transition across r²SCAN's least direct gap, at Γ, is forbidden or nearly so: its Kane energy 2|p|²/m is under 0.01 eV. The first transition at that point whose mean Kane energy is 1 eV or more lies 2.06 eV higher.", "Direct absorption that is under 1 per μm, but can still matter in a thick piece, begins at the least direct gap of 3.30 eV.", "Some polarisation reaches 1 per μm at 3.93 eV, and at 4.41 eV all of them do, a spread of 0.48 eV. The first polarisation lies along b and the last nearly perpendicular to the bc plane, 90° apart.", "Up to 10 eV, the mean ε₂, smoothed by 0.1 eV, has a peak of 6.0 at 7.4 eV.", "Sunlight (AM1.5G) offers 1.4 mA/cm² above the band gap of 3.10 eV, of which a film 500 nm thick on a mirror, with no reflection at its front, absorbs 0.1 by direct transitions. With only the radiative loss of a perfect absorber with that gap, a film's efficiency would be 0.2%."]}, "run_times": {"this_property": ["HSE06 single point with band energies (12 atoms, 81 k-points, bands at 5 k-points): 8 s on 16 vCPUs (AMD EPYC).", "r²SCAN single point with independent-particle optics (12 atoms, 120 k-points, 60-point k-mesh for the optics, 67 bands, k·p interpolation between the k-points): 27 s on 4 vCPUs (Intel Xeon).", "r²SCAN single point with independent-particle optics (12 atoms, 120 k-points, 1 k-point for the optics, 19 empty bands): 10 s on 4 vCPUs (Intel Xeon).", "Together these used 4.6 vCPU-minutes."]}}